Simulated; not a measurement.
{"formula": "C3H2F3N", "space_group": "P2_12_12_1", "property": "Bader charges", "method": {"name": "r²SCAN+rVV10, with Bader's analysis of the density", "program": "our DFT code", "known_error": "In our tests on over 100 crystals, our DFT code's and VASP's mean charges of an element differed by 0.01 e in the median, and by about 0.3 e at most, in perchlorates, where our DFT code's match a calculation with all the electrons."}, "notes": ["Sites are numbered by element in the order of the structure's list, and are given only where an element's atoms differ by 0.05 e or more.", "A Bader charge is not an oxidation state: in a salt it's usually smaller, and in an alloy it also counts how the atoms share the space.", "Our own script averages the atoms' charges, and gives any maximum of the density on a bond between two like atoms of a non-metal or metalloid to those atoms.", "The remaining notes are on the crystal's structure and ground state.", "In a crystal of molecules, the gap in r²SCAN+rVV10 was typically 35 to 45% narrower than by G₀W₀ in our tests."], "structure": {"cell": {"a": 5.443, "b": 8.324, "c": 9.097}, "sites": [["C", "4a", 0.1385, 0.2112, 0.2404], ["C", "4a", 0.1948, 0.6551, 0.6866], ["C", "4a", 0.2265, 0.8883, 0.9959], ["H", "4a", 0.0482, 0.7583, 0.252], ["H", "4a", 0.1453, 0.1125, 0.1609], ["N", "4a", 0.214, 0.1561, 0.3798], ["F", "4a", 0.0396, 0.2035, 0.8255], ["F", "4a", 0.1976, 0.5272, 0.7762], ["F", "4a", 0.2301, 0.3933, 0.0535]], "relaxed_in": "r²SCAN+rVV10", "starting_structure": "a measured one from the Crystallography Open Database"}, "values": {"mean_charges_e": {"C": 1.09, "H": 0.15, "N": -1.55, "F": -0.68}, "charges_of_unlike_sites_e": {"C1": 0.44, "C2": 1.9, "C3": 0.95}, "mean_basin_volumes_Å3": {"C": 9.3, "H": 5.7, "N": 17.5, "F": 15.1}}, "ground_state": {"method": "r²SCAN+rVV10", "program": "our DFT code", "energy_above_hull_meV_per_atom": 383, "magnetic_order": "none"}, "notes_on_the_results": {"notes": ["The remaining notes are on the crystal's structure and ground state.", "Its volume ends 9% smaller than in the measured structure from which it began. The calculation leaves out thermal and zero-point expansion."]}, "run_times": {"this_property": ["Our DFT code, r²SCAN+rVV10 single point with Bader charges (36 atoms, 90 k-points): 21 s on 16 vCPUs (AMD EPYC)."]}}